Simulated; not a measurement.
{"material": "amorphous Y₂O₃ on monolayer MoS₂", "family": "amorphous insulators on monolayer channels", "design": {"channel": "MoS2", "host": "Y", "guest": null, "share": 0.3, "nitrogen": 0}, "what": "one periodic stack of partly crystallised Y₂O₃ and monolayer MoS₂, with two interfaces", "formula": "Mo12Y44H8O70S24", "method": "A stack is periodic, with one perfect trigonal prismatic sheet of 12 formula units between the two faces of a film of the insulator. The film was melted and quenched alone by the learned potential PET-MAD, with every mass set to 25 u, and four hydrogens on each face, which extra anions balance (two H₂O in an oxide). Restraints kept it within 21 Å, the anions apart, and each hydrogen on an anion near its face. That potential, with D3's dispersion, laid the sheet on the film and set the stack's height. Then r²SCAN+rVV10 relaxed its atoms for up to about eight steps at Γ, and r²SCAN at one other k-point lined up the sheet and the film's middle by the potentials at their atoms. The insulator's edges are medians over 6 cells of the glass alone, which PET-MAD quenched and r²SCAN relaxed. They are from PBE0 with 1/ε∞ of exact exchange, in one snapshot of PET-MAD's zero-point and 300 K vibrations. The sheet is cut from the 2H crystal, as r²SCAN+rVV10 relaxes that. Its edges are the free sheet's in HSE06, each moved as spin–orbit coupling moves r²SCAN's. The code is our DFT code, but for the crystal, the spin–orbit shifts and the glass's ε∞, which are VASP's.", "check_against_measurements": {"summary": "This method failed its check, against 20 barriers for holes by photoemission on MoS₂ and WS₂ of one or more layers. A change of insulator was 1.31 eV off (root mean square), where 0.5 was allowed and predicting no change gives 1.28. The values were 1.0 eV off, and the worst, one each of TiO₂ and ZnO, 2.5 eV. Three changes of channel on silica were 0.95 eV off, against 0.57. Six conduction edges by internal photoemission were from 0.4 eV too low to 1.4 eV too high. These figures are from before hydrogen was tethered to the anions in the melt. The channel's gap, which the barrier for electrons subtracts, is unchecked, as are the density, the permittivity and the bonds.", "properties": {}}, "caveats": ["The barriers rest on the dipoles of the film's faces, which the potential and the assumed amount of hydrogen set, and the standard errors leave that out. The potential feels no long-range field, and nothing keeps a film unpolarised. So a stack's barriers are for the film's middle, between faces whose own can differ by 2 eV. An insulator that is grown on a sheet may meet it quite differently, and its screening of the sheet's gap isn't included.", "A stack has a gap if r²SCAN gives it over 0.3 eV at its one k-point. The others are averaged in, and the mean is unsound if they are the majority.", "By our own rule, a cell is partly crystallised if its cations' strongest Bragg peak is over half a perfect crystal's. Glassy ones have 0.15 to 0.4 of it, and some lie between.", "The hybrid's gaps of these glasses can miss those of real films by about 2 eV either way. Silica's is 9.9 eV against a measured 8.9 (Afanas'ev and Stesmans, 2000).", "The quick quench leaves defects in some films, such as molecules of water, or silicon with under four anions."], "caution": "Some of these results are doubtful; see the notes after them.", "this_stack": {"electron_barrier_ev": 3.449, "hole_barrier_ev": -0.073, "r2scan_gap_at_one_k_point_ev": 0.918}, "mean_of_all_stacks": {"electron_barrier_ev": 3.442, "hole_barrier_ev": -0.067, "percent_with_a_gap": 93.75}, "partly_crystallised": true, "strongest_bragg_peak_of_the_cations": 0.637, "closest_pair_across_without_hydrogen": {"atoms": "S–O", "angstrom": 2.87}, "hydrogens_on_no_anion": 0, "oxygens_with_two_or_more_hydrogens": 0, "quench_ps": 14.4, "structure_from_learned_potential": {"lattice_angstrom": [[11.0, 0.0, 0.0], [-5.5, 9.526, 0.0], [0.0, 0.0, 24.764]], "sites_fractional": [["Mo", 0.1669, 0.6886, 0.0526], ["S", 0.8325, 0.3562, 0.9901], ["S", 0.8345, 0.3561, 0.1159], ["Mo", 0.3318, 0.0207, 0.0533], ["S", 0.9994, 0.6878, 0.9898], ["S", 0.0008, 0.6899, 0.1155], ["Mo", 0.1687, 0.1894, 0.0523], ["S", 0.8328, 0.8556, 0.9897], ["S", 0.8339, 0.8596, 0.1138], ["Mo", 0.333, 0.5229, 0.0529], ["S", 0.0018, 0.1906, 0.9899], ["S", 0.0017, 0.1929, 0.1129], ["Mo", 0.4992, 0.8556, 0.0533], ["S", 0.1675, 0.5236, 0.9895], ["S", 0.1667, 0.523, 0.1154], ["Mo", 0.4992, 0.3557, 0.0537], ["S", 0.1677, 0.0222, 0.9894], ["S", 0.1658, 0.0225, 0.1157], ["Mo", 0.6653, 0.6892, 0.053], ["S", 0.3353, 0.3571, 0.9902], ["S", 0.3326, 0.3566, 0.1161], ["Mo", 0.8328, 0.0241, 0.0518], ["S", 0.4997, 0.6898, 0.9904], ["S", 0.4993, 0.6892, 0.1161], ["Mo", 0.6663, 0.1885, 0.0534], ["S", 0.3331, 0.8553, 0.9902], ["S", 0.3323, 0.8544, 0.1159], ["Mo", 0.8333, 0.5227, 0.0534], ["S", 0.4985, 0.188, 0.9916], ["S", 0.4992, 0.1887, 0.1163], ["Mo", 0.001, 0.8561, 0.0522], ["S", 0.6662, 0.5224, 0.9909], ["S", 0.6655, 0.5227, 0.1162], ["Mo", 0.0014, 0.3586, 0.052], ["S", 0.6648, 0.0224, 0.99], ["S", 0.6674, 0.0229, 0.1161], ["O", 0.7994, 0.5057, 0.797], ["Y", 0.6895, 0.5349, 0.6505], ["Y", 0.0564, 0.8444, 0.3439], ["O", 0.1617, 0.8203, 0.6197], ["Y", 0.4115, 0.3753, 0.4317], ["Y", 0.8776, 0.1162, 0.7523], ["O", 0.9252, 0.2165, 0.863], ["Y", 0.04, 0.2114, 0.63], ["O", 0.5468, 0.9937, 0.451], ["O", 0.1632, 0.4141, 0.2955], ["Y", 0.3735, 0.05, 0.4515], ["O", 0.8004, 0.3164, 0.4322], ["O", 0.0946, 0.3235, 0.5537], ["O", 0.986, 0.2406, 0.399], ["O", 0.8366, 0.4431, 0.6512], ["Y", 0.1496, 0.2159, 0.2806], ["O", 0.1422, 0.5145, 0.4497], ["Y", 0.8479, 0.7171, 0.7861], ["O", 0.3455, 0.5053, 0.7503], ["Y", 0.6265, 0.5384, 0.2636], ["Y", 0.2746, 0.8439, 0.6964], ["O", 0.3213, 0.6956, 0.3459], ["Y", 0.2548, 0.5257, 0.524], ["Y", 0.3393, 0.8593, 0.5626], ["O", 0.8102, 0.7221, 0.2224], ["Y", 0.3771, 0.522, 0.3255], ["O", 0.2482, 0.1702, 0.4728], ["O", 0.5694, 0.4819, 0.3541], ["O", 0.876, 0.7067, 0.5821], ["O", 0.9063, 0.0171, 0.6791], ["Y", 0.3388, 0.5439, 0.6643], ["O", 0.1731, 0.987, 0.717], ["O", 0.3868, 0.3575, 0.2651], ["O", 0.6222, 0.3335, 0.8751], ["O", 0.0797, 0.1495, 0.7863], ["O", 0.8997, 0.071, 0.4829], ["O", 0.7591, 0.8867, 0.5799], ["O", 0.4062, 0.4465, 0.5198], ["Y", 0.5969, 0.652, 0.5442], ["Y", 0.7414, 0.1126, 0.3824], ["O", 0.0013, 0.8625, 0.4356], ["O", 0.4483, 0.0763, 0.6759], ["O", 0.5347, 0.2761, 0.4391], ["O", 0.396, 0.0797, 0.5456], ["Y", 0.8142, 0.8936, 0.2769], ["O", 0.2722, 0.3088, 0.6414], ["O", 0.3654, 0.8716, 0.7832], ["O", 0.8386, 0.7166, 0.7007], ["O", 0.3179, 0.6257, 0.8489], ["O", 0.6483, 0.3597, 0.273], ["O", 0.7202, 0.1203, 0.6808], ["O", 0.717, 0.7909, 0.4812], ["Y", 0.6594, 0.8943, 0.6563], ["Y", 1.0, 0.8869, 0.6511], ["Y", 0.4125, 0.1766, 0.3097], ["O", 0.9413, 0.5026, 0.5219], ["O", 0.7605, 0.5564, 0.4479], ["Y", 0.5628, 0.0754, 0.7521], ["Y", 0.0144, 0.6588, 0.4557], ["O", 0.5869, 0.3649, 0.5822], ["Y", 0.3134, 0.2253, 0.5571], ["O", 0.5534, 0.9595, 0.5944], ["O", 0.8563, 0.3278, 0.3229], ["Y", 0.0744, 0.1061, 0.4131], ["O", 0.6657, 0.933, 0.762], ["Y", 0.919, 0.4422, 0.7319], ["Y", 0.6953, 0.7018, 0.4009], ["Y", 0.0599, 0.4533, 0.3611], ["Y", 0.8299, 0.3524, 0.8558], ["O", 0.7662, 0.2418, 0.7808], ["Y", 0.9509, 0.2972, 0.4861], ["Y", 0.3612, 0.2069, 0.696], ["O", 0.9686, 0.0791, 0.2265], ["O", 0.6304, 0.6452, 0.8063], ["Y", 0.1722, 0.3779, 0.8037], ["Y", 0.5004, 0.8625, 0.3015], ["O", 0.0598, 0.8311, 0.8293], ["Y", 0.1643, 0.7064, 0.8174], ["O", 0.0368, 0.4761, 0.8178], ["Y", 0.7015, 0.3703, 0.5019], ["O", 0.2648, 0.2745, 0.3642], ["O", 0.9965, 0.0153, 0.3325], ["O", 0.4339, 0.7659, 0.6933], ["O", 0.2231, 0.6091, 0.6014], ["O", 0.6216, 0.8669, 0.3761], ["Y", 0.1962, 0.0509, 0.8047], ["Y", 0.4125, 0.7624, 0.4286], ["O", 0.2705, 0.0075, 0.3717], ["O", 0.5521, 0.6315, 0.6319], ["Y", 0.4875, 0.7255, 0.7812], ["Y", 0.9276, 0.9044, 0.5213], ["Y", 0.6289, 0.1836, 0.615], ["Y", 0.7186, 0.2133, 0.2598], ["O", 0.0972, 0.6625, 0.7329], ["O", 0.4177, 0.1758, 0.7796], ["O", 0.5847, 0.1491, 0.3419], ["O", 0.3258, 0.3213, 0.8477], ["O", 0.5506, 0.7004, 0.2764], ["O", 0.0357, 0.3285, 0.7119], ["O", 0.4516, 0.5883, 0.4155], ["Y", 0.5513, 0.413, 0.8022], ["Y", 0.6745, 0.9759, 0.5181], ["O", 0.9935, 0.6177, 0.3704], ["Y", 0.7305, 0.4107, 0.3696], ["O", 0.2463, 0.8101, 0.4798], ["O", 0.557, 0.3991, 0.7129], ["O", 0.7219, 0.0283, 0.2888], ["O", 0.4541, 0.7381, 0.5208], ["O", 0.8174, 0.7279, 0.327], ["O", 0.2038, 0.0244, 0.2677], ["O", 0.0866, 0.0542, 0.5857], ["O", 0.4765, 0.0344, 0.2477], ["Y", 0.0036, 0.5946, 0.5997], ["O", 0.7534, 0.2067, 0.5405], ["H", 0.4306, 0.0106, 0.213], ["H", 0.9557, 0.0951, 0.1894], ["H", 0.1979, 0.0041, 0.2297], ["H", 0.834, 0.7322, 0.1849], ["H", 0.3334, 0.3349, 0.8863], ["H", 0.5566, 0.2796, 0.9031], ["H", 0.3422, 0.6279, 0.8864], ["H", 0.9153, 0.1509, 0.8902]]}, "structure_after_r2scan": {"lattice_angstrom": [[11.0, 0.0, 0.0], [-5.5, 9.526, 0.0], [0.0, 0.0, 24.764]], "sites_fractional": [["Mo", 0.135, 0.6654, 0.0488], ["S", 0.803, 0.3328, 0.9859], ["S", 0.8014, 0.3313, 0.112], ["Mo", 0.3013, 0.9983, 0.0491], ["S", 0.9678, 0.6649, 0.9856], ["S", 0.968, 0.6661, 0.1118], ["Mo", 0.1357, 0.1654, 0.0493], ["S", 0.8015, 0.8317, 0.985], ["S", 0.8021, 0.8346, 0.1111], ["Mo", 0.3017, 0.4992, 0.0491], ["S", 0.9701, 0.1657, 0.9862], ["S", 0.9678, 0.166, 0.1111], ["Mo", 0.4686, 0.8327, 0.0489], ["S", 0.1356, 0.4993, 0.9854], ["S", 0.1352, 0.4991, 0.1121], ["Mo", 0.4687, 0.3328, 0.0491], ["S", 0.1355, 0.9994, 0.9857], ["S", 0.1347, 0.9982, 0.1122], ["Mo", 0.6355, 0.6661, 0.049], ["S", 0.3019, 0.3326, 0.9863], ["S", 0.3019, 0.3325, 0.1125], ["Mo", 0.8015, 0.999, 0.0478], ["S", 0.4685, 0.6656, 0.986], ["S", 0.4689, 0.6663, 0.1122], ["Mo", 0.6348, 0.1647, 0.0486], ["S", 0.3014, 0.832, 0.9857], ["S", 0.3017, 0.8318, 0.1122], ["Mo", 0.8008, 0.4989, 0.049], ["S", 0.4671, 0.165, 0.9862], ["S", 0.4688, 0.1656, 0.1121], ["Mo", 0.9681, 0.8327, 0.0485], ["S", 0.6349, 0.4994, 0.9858], ["S", 0.6346, 0.4993, 0.1125], ["Mo", 0.9695, 0.3329, 0.0486], ["S", 0.6342, 0.9986, 0.985], ["S", 0.6364, 0.999, 0.1115], ["O", 0.8145, 0.5151, 0.8001], ["Y", 0.7066, 0.5488, 0.6511], ["Y", 0.0611, 0.8503, 0.3499], ["O", 0.1807, 0.8346, 0.6191], ["Y", 0.4364, 0.3956, 0.4359], ["Y", 0.8906, 0.1204, 0.7492], ["O", 0.9929, 0.2793, 0.8748], ["Y", 0.0588, 0.2222, 0.6298], ["O", 0.5699, 0.0147, 0.4502], ["O", 0.1497, 0.4087, 0.3008], ["Y", 0.3837, 0.0608, 0.4544], ["O", 0.8183, 0.355, 0.4324], ["O", 0.0954, 0.3555, 0.56], ["O", 0.9694, 0.2285, 0.402], ["O", 0.8509, 0.4522, 0.6513], ["Y", 0.1467, 0.2151, 0.2863], ["O", 0.1388, 0.5156, 0.4513], ["Y", 0.8575, 0.7258, 0.789], ["O", 0.3596, 0.5127, 0.7498], ["Y", 0.6023, 0.5295, 0.2634], ["Y", 0.2939, 0.853, 0.6949], ["O", 0.333, 0.7161, 0.3455], ["Y", 0.2711, 0.5405, 0.5228], ["Y", 0.3611, 0.8686, 0.5637], ["O", 0.7777, 0.713, 0.2159], ["Y", 0.3678, 0.5294, 0.3303], ["O", 0.2733, 0.1866, 0.4762], ["O", 0.5641, 0.4964, 0.3537], ["O", 0.8939, 0.7175, 0.5886], ["O", 0.9197, 0.0259, 0.677], ["Y", 0.3566, 0.5531, 0.6632], ["O", 0.1905, 0.9997, 0.7183], ["O", 0.3753, 0.3617, 0.268], ["O", 0.6362, 0.332, 0.8769], ["O", 0.082, 0.1527, 0.7924], ["O", 0.9328, 0.0905, 0.4935], ["O", 0.7691, 0.8861, 0.5797], ["O", 0.4091, 0.4528, 0.524], ["Y", 0.6129, 0.6559, 0.5389], ["Y", 0.7291, 0.1174, 0.3817], ["O", 0.0095, 0.8579, 0.4422], ["O", 0.4649, 0.0853, 0.6772], ["O", 0.5337, 0.2662, 0.4136], ["O", 0.4198, 0.0929, 0.5448], ["Y", 0.8146, 0.8891, 0.2799], ["O", 0.2884, 0.3177, 0.643], ["O", 0.38, 0.88, 0.7822], ["O", 0.8466, 0.731, 0.7041], ["O", 0.3274, 0.6353, 0.8485], ["O", 0.63, 0.3525, 0.2818], ["O", 0.7351, 0.1301, 0.6837], ["O", 0.7331, 0.8163, 0.479], ["Y", 0.6739, 0.8964, 0.6558], ["Y", 0.0175, 0.8961, 0.6541], ["Y", 0.4164, 0.2002, 0.3289], ["O", 0.9391, 0.5223, 0.523], ["O", 0.6773, 0.5404, 0.4618], ["Y", 0.579, 0.0821, 0.7537], ["Y", 0.0497, 0.6698, 0.4581], ["O", 0.596, 0.37, 0.5847], ["Y", 0.3347, 0.2356, 0.5609], ["O", 0.5732, 0.9703, 0.596], ["O", 0.8294, 0.317, 0.3262], ["Y", 0.0872, 0.1143, 0.4183], ["O", 0.6803, 0.9388, 0.7645], ["Y", 0.9322, 0.4479, 0.7318], ["Y", 0.6919, 0.716, 0.4008], ["Y", 0.0358, 0.4358, 0.3652], ["Y", 0.8516, 0.3677, 0.8556], ["O", 0.7861, 0.2439, 0.7855], ["Y", 0.9557, 0.305, 0.4893], ["Y", 0.382, 0.2189, 0.6975], ["O", 0.9929, 0.0554, 0.2257], ["O", 0.6412, 0.6501, 0.8106], ["Y", 0.1824, 0.3869, 0.8042], ["Y", 0.5023, 0.8706, 0.2938], ["O", 0.0732, 0.8402, 0.8296], ["Y", 0.1776, 0.718, 0.8141], ["O", 0.0517, 0.4915, 0.8139], ["Y", 0.7108, 0.3813, 0.5039], ["O", 0.269, 0.2873, 0.37], ["O", 0.9979, 0.0137, 0.3377], ["O", 0.4519, 0.7735, 0.6941], ["O", 0.2486, 0.6333, 0.6004], ["O", 0.6378, 0.8794, 0.3712], ["Y", 0.2082, 0.0595, 0.8045], ["Y", 0.4319, 0.7861, 0.426], ["O", 0.258, 0.0198, 0.382], ["O", 0.5667, 0.6378, 0.6293], ["Y", 0.5006, 0.7304, 0.7818], ["Y", 0.9435, 0.9108, 0.5256], ["Y", 0.6465, 0.1941, 0.6171], ["Y", 0.6902, 0.199, 0.2598], ["O", 0.1089, 0.6721, 0.729], ["O", 0.4328, 0.1841, 0.7815], ["O", 0.5461, 0.0852, 0.3278], ["O", 0.342, 0.3322, 0.8477], ["O", 0.5481, 0.6972, 0.2782], ["O", 0.0502, 0.336, 0.7128], ["O", 0.4482, 0.5989, 0.4187], ["Y", 0.5662, 0.4195, 0.804], ["Y", 0.6922, 0.9838, 0.5195], ["O", 0.9908, 0.6187, 0.3741], ["Y", 0.7454, 0.4478, 0.367], ["O", 0.2697, 0.821, 0.4792], ["O", 0.5773, 0.4099, 0.7151], ["O", 0.7338, 0.0311, 0.2769], ["O", 0.4711, 0.753, 0.5191], ["O", 0.8223, 0.7199, 0.3301], ["O", 0.2279, 0.0344, 0.2769], ["O", 0.1058, 0.0659, 0.588], ["O", 0.4968, 0.003, 0.2191], ["Y", 0.0212, 0.6054, 0.6016], ["O", 0.761, 0.2168, 0.5395], ["H", 0.4107, 0.0057, 0.2166], ["H", 0.9493, 0.0832, 0.1984], ["H", 0.21, 0.0252, 0.2385], ["H", 0.8626, 0.7177, 0.2032], ["H", 0.3472, 0.3471, 0.8862], ["H", 0.5575, 0.2556, 0.8949], ["H", 0.3555, 0.6326, 0.8851], ["H", 0.9742, 0.1857, 0.8823]]}, "definitions": "The barrier for holes is the channel's valence edge less the insulator's, and that for electrons is the insulator's conduction edge less the channel's. By our own rule, the glass's valence edge passes over one filled level for every 20 anions, which in oxides usually puts it 0.2 to 0.7 eV under the highest, and with nitrogen can put it further. Its conduction edge passes over up to as many empty levels that are spread over fewer than ten atoms.", "notes_on_the_results": {"caveats": ["Half or more of this design's stacks partly crystallised, so its mean barriers aren't those of a wholly amorphous insulator."]}, "run_times": ["r²SCAN and HSE06 on the channel in our DFT code, 2 runs (3 to 12 atoms): 8 to 30 s each on 16 vCPUs (AMD EPYC, Intel Xeon).", "melt, quench and vibrations of the glass with PET-MAD, 6 runs (100 atoms): 794 to 1,457 s each on 4 vCPUs (AMD EPYC, Intel Xeon).", "r²SCAN relaxation of the glass in our DFT code, 6 runs (100 atoms): 71 to 793 s each on 16 vCPUs (AMD EPYC, Intel Xeon).", "levels of the glass in our DFT code, once with HSE06 and twice with dielectric-dependent PBE0, 6 runs (100 atoms): 268 to 374 s each on 16 vCPUs (AMD EPYC, Intel Xeon).", "melt and quench of the film with PET-MAD, 16 runs (122 atoms): 1,244 to 1,571 s each on 4 vCPUs (AMD EPYC).", "relaxation of the sheet on the film with PET-MAD and D3, 16 runs (158 atoms): 456 to 550 s each on 4 vCPUs (AMD EPYC).", "r²SCAN+rVV10 relaxation of the stack in our DFT code, 16 runs (158 atoms): 63 to 151 s each on 16 vCPUs (AMD EPYC)."]}